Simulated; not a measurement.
{"formula": "NiRuTeO6", "space_group": "P-31c", "property": "orbital make-up of the electronic states", "method": {"name": "r²SCAN+U (U = 2.4 eV on Ni), with Löwdin's projections of the states", "program": "our DFT code", "known_error": "In our tests on eleven compounds of Cr to Ni, VASP's U, which acts on other orbitals than our DFT code's, gave the d states 1 to 9 points more of the valence edge, in one made the lowest empty state another band's, and moved the d states' centre up by up to 0.4 eV and the anion's p down by up to 0.6 in the five where those were compared, while another choice of orbitals often changes a share by 10 to 60% of itself."}, "notes": ["Our DFT code projects the states on free atoms' orbitals, made orthogonal by Löwdin's method, and our own script averages over energy, so counts and shares are approximate.", "A shell's centre is the mean energy of the middle 80% of its filled states, over all its element's atoms, and its marks are the means around their 10% and 90% points. Its count includes its share of the bonds, so a formally empty shell has one too.", "What a shell has below the lowest energy that is counted, as in the 2s bands of N, O and F, is left out, so its count can be short.", "Energies are from the Fermi level, and states are counted down to −12 eV, or −17 for Te 5s. A shell may have gaps between its marks, so its centre is a mean and needn't be a level. Weight in a distant band can pull a mark far out, and the centre too.", "The U lowers the filled states of the shell that it acts on and raises the empty ones, so these figures depend on its size.", "Densities of states are of both spins, and are converged to about 5%, except beside narrow peaks and in dips. Those at the Fermi level are averaged over about 0.1 eV, so beside a steep edge they take in its tail.", "The rest of the states lies in shells that aren't named, such as most elements' outer s, or in no orbital, as between the atoms. Most metals' empty p shells aren't projected on, so their neighbours' counts and shares take in part of that weight.", "These states are calculated without spin–orbit coupling, which would split Te 5p.", "The remaining notes are on the crystal's structure and ground state.", "The magnetic orders were compared without spin–orbit coupling, which is strong on Ru, and can change which is lowest.", "r²SCAN+U can choose the wrong magnetic order, or give one to a crystal that really has none."], "caution": "The crystal's structure or ground state is in some doubt; see the notes after the results.", "values": {"filled_shells": {"Ni 3d": {"electrons_per_atom": 8.2, "centre_eV": -4.24, "lower_mark_eV": -6.6, "upper_mark_eV": -2.7}, "Ru 4d": {"electrons_per_atom": 5.8, "centre_eV": -3.94, "lower_mark_eV": -7.6, "upper_mark_eV": -0.6}, "Te 5s": {"electrons_per_atom": 0.8, "centre_eV": -10.66, "lower_mark_eV": -11.6, "upper_mark_eV": -2.6}, "Te 5p": {"electrons_per_atom": 1.3, "centre_eV": -7.33, "lower_mark_eV": -8.3, "upper_mark_eV": -4.3}, "O 2p": {"electrons_per_atom": 4.9, "centre_eV": -4.61, "lower_mark_eV": -7.7, "upper_mark_eV": -2.1}}, "states_at_the_fermi_level_per_eV_per_atom": 0.11, "mean_states_per_eV_per_atom_in_ranges_from_the_fermi_level": {"−1.5 to 0 eV": 0.24, "−0.3 to 0 eV": 0.26, "0 to 0.3 eV": 0.27, "0 to 1.5 eV": 0.15}, "shares_at_the_fermi_level_percent": {"Ru 4d": 63, "O 2p": 29, "Te 5s": 4, "Te 5p": 1, "Ni 3d": 1, "the rest": 3}, "states_at_the_fermi_level_per_eV_per_atom_of_its_element": {"Ni 3d": 0.006, "Ru 4d": 0.64, "Te 5s": 0.042, "Te 5p": 0.008, "O 2p": 0.049}}, "structure": {"cell": {"a": 5.115, "c": 8.743}, "sites": [["Ni", "2b", 0, 0, 0], ["Ru", "2c", "1/3", "2/3", 0.25], ["Te", "2d", "2/3", "1/3", 0.25], ["O", "12i", 0.0032, 0.3498, 0.6309]], "relaxed_in": "r²SCAN+U (U = 2.4 eV on Ni)", "starting_structure": "a calculated one from the Alexandria database"}, "ground_state": {"method": "r²SCAN+U", "program": "our DFT code", "energy_above_hull_meV_per_atom": 73, "magnetic_order": "ferrimagnetic"}, "notes_on_the_results": {"notes": ["Within 1.5 eV of the Fermi level the density of states, per eV and atom and averaged over about 0.1 eV, is highest (0.51) at +0.30 eV. It stays above half of that from +0.12 to +0.62 eV. Unaveraged, it is under 0.002, as in a gap or a very light band, from about +0.69 to +1.59 eV.", "The remaining notes are on the crystal's structure and ground state.", "The Ru ions lie on a symmetry axis and, by a rough count from the net moment, may have their d level partly filled, and no run started from a Jahn–Teller distortion that alternates from ion to ion. So r²SCAN+U could have missed a gap that needs such a distortion, or an order of the orbitals or charges.", "The electrons with a U may settle in several states, and this is the lowest that a search found in this cell.", "The crystal comes out as a metal with its U, which suits insulators: a U favours moments, and an order of charges or orbitals that would open a gap can be missed."]}, "run_times": {"this_property": ["Our DFT code, r²SCAN+U single point with density of states (18 atoms, 256 k-points, 1,800-point k-mesh for the density of states, spin-polarised): 39 s on 16 vCPUs (AMD EPYC)."]}}